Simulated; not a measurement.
{"formula": "Ba2Ti6O11N2", "space_group": "Cm", "property": "band gap", "method": {"name": "HSE06, without phonons or spin–orbit coupling, but for the values that name the coupling", "program": "dft", "known_error": "In our tests on 25 oxides of early transition metals to which it gave 2 to 4 eV, HSE06 missed the measured gap, mostly an edge of absorption, by 0.4 eV on average, and was usually too wide."}, "notes": ["HSE06's band edges were sought on its k-mesh, at points where the ground state's bands lie at or near their edges, and where its own levels pointed to a narrower gap. So a place that symmetry doesn't fix is usually taken from those bands, and is only rough.", "Coordinates of k are in the reciprocal axes of the conventional cell."], "caution": "The crystal's structure or ground state is in some doubt; see the notes after the results.", "structure": {"cell": {"a": 15.214, "b": 3.919, "c": 9.119, "beta": 98.45}, "sites": [["Ba", "2a", 0, 0, 0], ["Ba", "2a", 0.0974, 0, 0.5403], ["Ti", "2a", 0.3085, 0, 0.0151], ["Ti", "2a", 0.3785, 0, 0.3369], ["Ti", "2a", 0.4211, 0, 0.6752], ["Ti", "2a", 0.667, 0, 0.8641], ["Ti", "2a", 0.722, 0, 0.2099], ["Ti", "2a", 0.7895, 0, 0.542], ["O", "2a", 0.1873, 0, 0.8837], ["O", "2a", 0.3875, 0, 0.8642], ["O", "2a", 0.4216, 0, 0.1554], ["O", "2a", 0.4787, 0, 0.4783], ["O", "2a", 0.5533, 0, 0.7723], ["O", "2a", 0.6242, 0, 0.0649], ["O", "2a", 0.6819, 0, 0.3907], ["O", "2a", 0.7164, 0, 0.6852], ["O", "2a", 0.7918, 0, 0.0083], ["O", "2a", 0.8513, 0, 0.3455], ["O", "2a", 0.9155, 0, 0.6645], ["N", "2a", 0.2546, 0, 0.197], ["N", "2a", 0.312, 0, 0.5362]], "relaxed_in": "r²SCAN", "starting_structure": "a calculated one from the Alexandria database"}, "values": {"band_gap_eV": 3.21, "gap_type": "indirect, but nearly direct", "valence_top_at": "near k = (0.98, 0.35, −0.44)", "conduction_bottom_at": "Γ", "least_direct_gap_eV": 3.23, "least_direct_gap_at": "Γ", "band_gap_with_spin_orbit_eV": 3.2}, "ground_state": {"method": "r²SCAN", "program": "dft", "energy_above_hull_meV_per_atom": 16, "band_gap_eV": 2.24, "magnetic_order": "none"}, "notes_on_the_results": {"notes": ["The gap with spin–orbit coupling is HSE06's, less the 0.01 eV that the coupling takes from the gap in r²SCAN on this structure.", "The remaining notes are on the crystal's structure and ground state.", "Learned potentials relaxed some other structures of this formula and put them higher, and DFT didn't calculate them, so one may still be lower."]}, "run_times": {"this_property": ["HSE06 single point with band energies (21 atoms, 36 k-points, bands at 4 k-points): 47 s on 16 vCPUs (AMD EPYC).", "r²SCAN+SOC single point with band energies (21 atoms, 36 k-points, with a search for the band edges over many further k-points): 86 s on 16 vCPUs (AMD EPYC).", "Together these used 35 vCPU-minutes.", "Of these, the runs added for a study of the band edges with spin–orbit coupling (methods run: r²SCAN+SOC) used 23 vCPU-minutes.", "A calculation may also rest on runs that weren't added for it."]}}